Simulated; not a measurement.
{"material": "PdSn₃ on SiGe(001)", "family": "metallic compounds on silicon and germanium", "design": {"semiconductor": "SiGe", "face": "(001)", "contact": "PdSn3"}, "name": "PdSn₃ on SiGe(001)", "semiconductor": "SiGe", "semiconductor_face": "(001)", "contact": "PdSn3", "contact_structure": "relaxed from COD 1536193", "contact_space_group": "Cmce", "spin": "none, so any magnetic order is left out", "terminating_element": null, "segregated_element": null, "method": "Periodic cells of alternating semiconductor and contact, each with two interfaces and its own orientation of the contact, which takes the strain. The learned potential PET-MAD chose each cell's endings and arrangement. Our DFT code then relaxed all but the semiconductor's middle in r²SCAN (PAW, 480 eV). A barrier joins r²SCAN's Fermi level to the bulk's HSE06 band edges through the electrostatic potential in that middle, with spin–orbit coupling in the valence edge. It and the interface energy are means of the cell's two interfaces. The interface energy is against the bulk semiconductor and the strained contact, whose strain energy is the learned potential's, at the chemical potentials given, which are in the middle of any range that is left free, and against the pure element for any added atoms. That with no reservoir has each cell at the potentials that favour it least, of those that the two crystals allow. A relaxation has settled once its forces are under 0.12 eV/Å and the next step promises under 0.03 eV, or once they are under 0.35 eV/Å and two steps have gained under 0.03 eV.", "check_against_measurements": {"summary": "This method failed its comparison with measurements on such contacts. Against published barriers of 12 compound contacts on Si and Ge, half of them sputtered nitrides and most with one reading, it was 0.30 eV off (root mean square). The difference between two contacts was 0.36 eV off, which is worse than the 0.26 eV of predicting none, and had the right sign in only 7 of 18 pairs that differ by 0.2 eV or more. Three of the nitrides, including the worst miss, had an amorphous layer at the interface, which the calculation lacks, but it fails without them too. SiGe and interface energies are unchecked. So these values are this method's, and aren't known to be a real contact's.", "properties": {}}, "notes": ["with one cell, the barrier is that of the arrangement found, and another search could give a different one", "every interface is clean and at 0 K; the search lets the outer 3 to 4 Å of each crystal mix, which for a reactive metal can take up most or all of the contact, as that may be only 11 Å thick", "the search is short and can miss the lowest arrangement, and the barriers have no image lowering or band bending", "the k-mesh is shifted to leave out the zone's centre, so states at a band's very edge aren't sampled; a negative barrier means that the Fermi level lies in the band, and its size is rough", "VASP supplied the band edges' small steps from the k-mesh to the true extrema, and the spin–orbit shift", "SiGe is an ordered crystal, which stands for the alloy with equal parts"], "electron_barrier_eV": 0.72, "hole_barrier_eV": 0.31, "hse06_band_gap_eV": 1.03, "interface_energy_J_per_m2": 0.68, "interface_energy_with_no_reservoir_J_per_m2": 1.01, "values_are": "means over the cells", "cells_without_a_result": 0, "barrier_standard_error_eV": 0.14, "barrier_standard_error_is": "from the 0.14 eV by which such a contact's cells usually scatter", "chemical_potentials_against_the_elements_eV": {"Si": 0.01, "Ge": 0.01, "Pd": -0.61, "Sn": -0.2}, "cells": [{"contact_face": "(100)", "contact_strains_percent": [-4.4, -5.1], "area_angstrom2": 76.9, "formula": "Ge44Pd18Si39Sn39", "electron_barrier_eV": 0.72, "hole_barrier_eV": 0.31, "interface_energy_J_per_m2": 0.68, "depth_of_the_deepest_atom_whose_bonding_differs_from_the_bulks_angstrom": 4.1, "k_mesh": [4, 4, 1], "largest_force_eV_per_angstrom": 0.07, "relaxation_settled": true, "thickest_mixed_layer_angstrom": 0.1, "contact_atoms": 57, "contact_atoms_over_3.6_angstrom_from_the_semiconductors": 37, "structure_from_the_learned_potential": {"lattice_angstrom": [[3.921, 7.841, 0.0], [-7.841, 3.921, 0.0], [-0.906, -3.468, 39.32]], "species": ["Pd", "Pd", "Pd", "Pd", "Sn", "Sn", "Sn", "Sn", "Sn", "Sn", "Sn", "Sn", "Pd", "Pd", "Pd", "Pd", "Ge", "Ge", "Ge", "Pd", "Si", "Ge", "Si", "Si", "Si", "Ge", "Ge", "Ge", "Ge", "Ge", "Si", "Si", "Si", "Si", "Si", "Ge", "Ge", "Ge", "Ge", "Ge", "Si", "Si", "Si", "Si", "Si", "Ge", "Ge", "Ge", "Ge", "Ge", "Si", "Si", "Si", "Si", "Si", "Ge", "Ge", "Ge", "Ge", "Ge", "Si", "Si", "Si", "Si", "Si", "Ge", "Ge", "Ge", "Ge", "Ge", "Si", "Si", "Si", "Si", "Si", "Ge", "Ge", "Ge", "Ge", "Ge", "Si", "Si", "Si", "Si", "Si", "Ge", "Ge", "Ge", "Ge", "Ge", "Si", "Si", "Si", "Si", "Si", "Ge", "Ge", "Ge", "Ge", "Ge", "Sn", "Sn", "Sn", "Sn", "Sn", "Pd", "Sn", "Sn", "Pd", "Pd", "Pd", "Pd", "Sn", "Sn", "Sn", "Sn", "Sn", "Sn", "Sn", "Sn", "Pd", "Pd", "Pd", "Pd", "Sn", "Sn", "Sn", "Sn", "Sn", "Sn", "Sn", "Sn", "Sn", "Sn", "Sn", "Sn", "Sn", "Sn", "Sn", "Sn"], "cartesian_positions_angstrom": [[-3.441, 10.983, -14.454], [-5.404, 7.071, -14.381], [-1.452, 5.09, -14.275], [0.555, 9.0, -14.305], [-3.869, 8.766, -12.956], [-5.167, 2.746, -12.857], [-1.178, 7.461, -12.828], [-3.934, 5.453, -12.788], [-2.024, 2.797, -12.523], [0.78, 4.59, -12.479], [2.15, 7.403, -12.562], [-7.041, 5.21, -12.445], [-1.657, 5.218, -11.342], [-0.071, 9.19, -10.731], [-5.378, 3.96, -10.421], [-0.152, 2.892, -10.448], [-3.928, 9.214, -10.312], [-4.007, 6.483, -10.211], [-0.016, 6.726, -10.14], [3.494, 7.944, -10.175], [-1.832, 9.697, -9.182], [-2.113, 1.908, -9.171], [-6.186, 5.915, -9.156], [1.963, 5.922, -9.03], [-2.026, 5.902, -8.958], [-5.868, 3.906, -7.728], [1.878, 3.913, -7.649], [-1.986, 3.896, -7.651], [-1.929, 7.877, -7.571], [2.034, 7.846, -7.592], [0.04, 7.84, -6.229], [-3.943, 3.925, -6.271], [-3.955, 7.848, -6.26], [0.058, -0.004, -6.253], [-0.047, 3.918, -6.24], [-3.921, 1.96, -4.852], [-3.921, 5.881, -4.852], [-3.921, 9.802, -4.852], [0.0, 1.96, -4.852], [0.0, 5.881, -4.852], [1.96, 5.881, -3.465], [-1.96, 1.96, -3.465], [-1.96, 5.881, -3.465], [-1.96, 9.802, -3.465], [-5.881, 5.881, -3.465], [1.96, 7.841, -2.079], [-1.96, 3.921, -2.079], [-1.96, 7.841, -2.079], [-5.881, 3.921, -2.079], [1.96, 3.921, -2.079], [-3.921, 7.841, -0.693], [0.0, 0.0, -0.693], [0.0, 3.921, -0.693], [0.0, 7.841, -0.693], [-3.921, 3.921, -0.693], [-3.921, 9.802, 0.693], [0.0, 1.96, 0.693], [0.0, 5.881, 0.693], [-3.921, 1.96, 0.693], [-3.921, 5.881, 0.693], [-1.96, 5.881, 2.079], [-1.96, 9.802, 2.079], [-5.881, 5.881, 2.079], [1.96, 5.881, 2.079], [-1.96, 1.96, 2.079], [-1.96, 7.841, 3.465], [-5.881, 3.921, 3.465], [1.96, 3.921, 3.465], [1.96, 7.841, 3.465], [-1.96, 3.921, 3.465], [0.0, 3.921, 4.852], [0.0, 7.841, 4.852], [-3.921, 3.921, 4.852], [-3.921, 7.841, 4.852], [0.0, 0.0, 4.852], [0.003, 5.882, 6.224], [-3.932, 1.972, 6.255], [-3.916, 5.879, 6.25], [-3.918, 9.788, 6.26], [-0.004, 1.957, 6.228], [-1.955, 2.022, 7.619], [1.94, 5.817, 7.627], [-5.897, 5.828, 7.622], [-1.936, 5.927, 7.628], [-1.962, 9.794, 7.688], [1.946, 7.842, 8.891], [1.904, 3.823, 9.033], [-1.889, 4.007, 9.034], [-5.885, 3.916, 9.094], [-1.955, 7.832, 9.106], [3.813, 7.841, 10.374], [0.092, 7.801, 10.412], [-3.846, 3.988, 10.409], [-3.995, 7.78, 10.428], [0.004, 3.848, 10.569], [-3.271, 1.986, 11.576], [-4.521, 9.772, 11.604], [0.734, 5.871, 11.807], [-0.718, 1.834, 11.866], [-3.971, 5.888, 11.893], [-2.084, 6.222, 13.857], [-4.322, 2.593, 14.005], [-3.404, 10.036, 14.038], [-5.604, 5.388, 14.067], [0.922, 7.659, 14.104], [-0.398, 0.839, 14.24], [1.67, 4.498, 14.274], [-1.29, 3.434, 14.349], [-1.49, 8.41, 15.434], [-3.484, 4.55, 15.766], [2.476, 6.464, 15.951], [0.62, 2.734, 16.114], [-7.626, 4.244, 17.205], [-1.767, 6.233, 17.205], [0.792, 8.187, 17.286], [-3.627, 8.778, 17.278], [-5.059, 2.875, 17.295], [-1.791, 2.912, 17.407], [-4.942, 6.217, 17.411], [0.815, 4.972, 17.517], [-1.409, 8.494, 18.939], [0.532, 2.58, 19.002], [2.539, 6.568, 18.926], [-3.366, 4.566, 18.91], [2.112, 4.304, 20.514], [-3.776, 2.339, 20.528], [0.274, 6.972, 20.527], [-5.622, 4.943, 20.475], [-1.005, 0.91, 20.568], [-2.964, 6.814, 20.462], [-3.077, 10.035, 20.501], [-1.128, 4.16, 20.544], [1.841, 5.163, 23.39], [-4.022, 3.171, 23.408], [-0.012, 7.8, 23.442], [-5.909, 5.832, 23.315], [-2.628, 5.97, 23.337], [3.189, 7.942, 23.483], [-0.803, 3.301, 23.456], [-2.807, 9.228, 23.368]]}, "structure_relaxed_in_r2scan": {"lattice_angstrom": [[3.921, 7.841, 0.0], [-7.841, 3.921, 0.0], [-0.923, -3.453, 39.354]], "species": ["Pd", "Pd", "Pd", "Pd", "Sn", "Sn", "Sn", "Sn", "Sn", "Sn", "Sn", "Sn", "Pd", "Pd", "Pd", "Pd", "Ge", "Ge", "Ge", "Pd", "Si", "Ge", "Si", "Si", "Si", "Ge", "Ge", "Ge", "Ge", "Ge", "Si", "Si", "Si", "Si", "Si", "Ge", "Ge", "Ge", "Ge", "Ge", "Si", "Si", "Si", "Si", "Si", "Ge", "Ge", "Ge", "Ge", "Ge", "Si", "Si", "Si", "Si", "Si", "Ge", "Ge", "Ge", "Ge", "Ge", "Si", "Si", "Si", "Si", "Si", "Ge", "Ge", "Ge", "Ge", "Ge", "Si", "Si", "Si", "Si", "Si", "Ge", "Ge", "Ge", "Ge", "Ge", "Si", "Si", "Si", "Si", "Si", "Ge", "Ge", "Ge", "Ge", "Ge", "Si", "Si", "Si", "Si", "Si", "Ge", "Ge", "Ge", "Ge", "Ge", "Sn", "Sn", "Sn", "Sn", "Sn", "Pd", "Sn", "Sn", "Pd", "Pd", "Pd", "Pd", "Sn", "Sn", "Sn", "Sn", "Sn", "Sn", "Sn", "Sn", "Pd", "Pd", "Pd", "Pd", "Sn", "Sn", "Sn", "Sn", "Sn", "Sn", "Sn", "Sn", "Sn", "Sn", "Sn", "Sn", "Sn", "Sn", "Sn", "Sn"], "cartesian_positions_angstrom": [[-3.431, 10.958, -14.481], [-5.435, 7.066, -14.346], [-1.427, 5.1, -14.273], [0.55, 8.992, -14.272], [-3.872, 8.78, -12.941], [-5.159, 2.785, -12.81], [-1.179, 7.472, -12.82], [-3.961, 5.48, -12.724], [-1.984, 2.803, -12.564], [0.799, 4.584, -12.468], [2.16, 7.407, -12.573], [-7.093, 5.214, -12.48], [-1.632, 5.241, -11.346], [-0.047, 9.198, -10.712], [-5.427, 3.962, -10.341], [-0.132, 2.88, -10.453], [-3.925, 9.167, -10.276], [-4.006, 6.492, -10.138], [0.025, 6.729, -10.155], [3.458, 7.922, -10.202], [-1.831, 9.683, -9.19], [-2.091, 1.917, -9.18], [-6.202, 5.94, -9.129], [1.974, 5.928, -9.016], [-1.996, 5.897, -8.955], [-5.877, 3.909, -7.714], [1.881, 3.93, -7.633], [-1.996, 3.889, -7.655], [-1.912, 7.882, -7.574], [2.036, 7.865, -7.591], [0.043, 7.837, -6.218], [-3.943, 3.926, -6.264], [-3.939, 7.849, -6.257], [0.048, -0.005, -6.239], [-0.051, 3.913, -6.234], [-3.921, 1.96, -4.852], [-3.921, 5.881, -4.852], [-3.921, 9.802, -4.852], [0.0, 1.96, -4.852], [0.0, 5.881, -4.852], [1.96, 5.881, -3.465], [-1.96, 1.96, -3.465], [-1.96, 5.881, -3.465], [-1.96, 9.802, -3.465], [-5.881, 5.881, -3.465], [1.96, 7.841, -2.079], [-1.96, 3.921, -2.079], [-1.96, 7.841, -2.079], [-5.881, 3.921, -2.079], [1.96, 3.921, -2.079], [-3.921, 7.841, -0.693], [0.0, 0.0, -0.693], [0.0, 3.921, -0.693], [0.0, 7.841, -0.693], [-3.921, 3.921, -0.693], [-3.921, 9.802, 0.693], [0.0, 1.96, 0.693], [0.0, 5.881, 0.693], [-3.921, 1.96, 0.693], [-3.921, 5.881, 0.693], [-1.96, 5.881, 2.079], [-1.96, 9.802, 2.079], [-5.881, 5.881, 2.079], [1.96, 5.881, 2.079], [-1.96, 1.96, 2.079], [-1.96, 7.841, 3.465], [-5.881, 3.921, 3.465], [1.96, 3.921, 3.465], [1.96, 7.841, 3.465], [-1.96, 3.921, 3.465], [0.0, 3.921, 4.852], [0.0, 7.841, 4.852], [-3.921, 3.921, 4.852], [-3.921, 7.841, 4.852], [0.0, 0.0, 4.852], [0.005, 5.88, 6.224], [-3.931, 1.972, 6.252], [-3.91, 5.88, 6.243], [-3.908, 9.788, 6.262], [-0.002, 1.958, 6.223], [-1.952, 2.023, 7.611], [1.947, 5.822, 7.619], [-5.887, 5.832, 7.601], [-1.936, 5.919, 7.623], [-1.952, 9.795, 7.688], [1.958, 7.849, 8.881], [1.906, 3.821, 9.01], [-1.885, 4.0, 9.035], [-5.866, 3.931, 9.071], [-1.942, 7.824, 9.096], [3.845, 7.877, 10.34], [0.103, 7.813, 10.404], [-3.849, 3.988, 10.411], [-3.982, 7.781, 10.393], [0.019, 3.851, 10.552], [-3.241, 1.988, 11.589], [-4.467, 9.798, 11.543], [0.838, 5.87, 11.74], [-0.682, 1.846, 11.853], [-3.955, 5.91, 11.897], [-2.156, 6.276, 13.95], [-4.357, 2.615, 14.019], [-3.413, 10.031, 14.006], [-5.65, 5.356, 13.995], [0.903, 7.669, 14.064], [-0.425, 0.834, 14.223], [1.637, 4.494, 14.206], [-1.308, 3.471, 14.314], [-1.481, 8.463, 15.504], [-3.503, 4.559, 15.81], [2.469, 6.467, 15.914], [0.651, 2.718, 16.051], [-7.641, 4.244, 17.182], [-1.783, 6.226, 17.248], [0.8, 8.206, 17.302], [-3.636, 8.788, 17.29], [-5.095, 2.896, 17.352], [-1.776, 2.902, 17.357], [-4.944, 6.25, 17.402], [0.786, 4.978, 17.414], [-1.408, 8.499, 18.935], [0.55, 2.619, 18.918], [2.511, 6.545, 18.87], [-3.392, 4.54, 18.874], [2.093, 4.308, 20.506], [-3.818, 2.353, 20.542], [0.295, 7.013, 20.525], [-5.634, 4.974, 20.47], [-1.002, 0.912, 20.509], [-2.915, 6.767, 20.469], [-3.108, 10.003, 20.522], [-1.155, 4.104, 20.522], [1.817, 5.17, 23.416], [-4.043, 3.174, 23.476], [0.002, 7.801, 23.484], [-5.918, 5.821, 23.357], [-2.624, 5.939, 23.392], [3.164, 7.94, 23.484], [-0.814, 3.317, 23.493], [-2.818, 9.234, 23.428]]}}], "notes_on_the_results": {"notes": ["the search could add or remove atoms at the chemical potentials given, as if from a reservoir, and the interface energy includes what that gained; had the two crystals been their only source, with pure elements left over, the same cells would give 1.01 J/m², or less if those elements reacted in turn"]}, "run_times": ["structure search with the learned potential PET-MAD (140 atoms): 1,178 s on 16 vCPUs (AMD EPYC).", "r²SCAN relaxation in our DFT code (140 atoms): 539 s on 16 vCPUs (Intel Xeon).", "r²SCAN single point in our DFT code (140 atoms): 2,487 s on 16 vCPUs (Intel Xeon)."]}